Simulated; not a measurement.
{"formula": "CaSn(BO3)2", "space_group": "R-3", "property": "core-level binding energy in X-ray photoemission", "of": {"line": "O 1s"}, "method": {"name": "HSE06 without the valence electrons' spin–orbit coupling, with a core electron taken out of one atom in a supercell of 80 atoms, and the valence electrons relaxed (ΔSCF)", "program": "dft", "known_error": "In our tests without moments, this calculation in HSE06 missed 25 measured lines of B to Ti by 0.45 eV on average, mostly on the low side."}, "notes": ["The hole leaves the supercell charged. The DFT code adds 0.68 eV for its periodic images, with the electrons' permittivity of 2.8 to 3.2 that it gives in r²SCAN.", "Counted from the valence band's top, an energy tells as much of that top as of the atom's charge, and a spectrum that is counted from the Fermi level would lie higher.", "The energies are the calculation's own, with no measured line to set their scale. In the supercell, the DFT code's search for a lower state of the electrons was off. Satellites, vibrations and surfaces are left out.", "The remaining notes are on the crystal's structure and ground state.", "The gap in r²SCAN is typically 20 to 30% too narrow, by our tests."], "values": {"binding_energy_from_the_valence_band_top_eV": 527.32, "counted_from": "the valence band's top"}, "structure": {"cell": {"a": 4.868, "c": 16.104}, "sites": [["Ca", "3a", 0, 0, 0], ["Sn", "3b", 0, 0, 0.5], ["B", "6c", 0, 0, 0.2396], ["O", "18f", 0.0292, 0.7331, 0.2419]], "relaxed_in": "r²SCAN", "starting_structure": "a measured one from the Crystallography Open Database"}, "ground_state": {"method": "r²SCAN", "program": "dft", "energy_above_hull_meV_per_atom": 0, "magnetic_order": "none"}, "notes_on_the_results": {"notes": ["The same calculation in plain r²SCAN gives 528.85 eV. Part of that difference is the core's own, and alike in all of the element's crystals."]}, "run_times": {"this_property": ["HSE06 single point (10 atoms, 72 k-points): 7 s on 16 vCPUs (AMD EPYC).", "r²SCAN DFPT permittivity and Born charges with their ground state (10 atoms, 98 k-points, 98-point k-mesh for the density and further k-points of its own for the field's response): 5 s on 16 vCPUs (AMD EPYC).", "pydefect, image-charge correction: 1 s on 4 vCPUs (Intel Xeon).", "HSE06 ΔSCF core-level binding energy from a ground state and a spin-polarised core-hole run (80 atoms, 9 k-points): 16 min on 32 vCPUs (AMD EPYC).", "r²SCAN single point (10 atoms, 72 k-points): 2 s on 4 vCPUs (AMD EPYC).", "r²SCAN ΔSCF core-level binding energy from a ground state and a spin-polarised core-hole run (80 atoms, 9 k-points): 69 s on 16 vCPUs (AMD EPYC).", "Together these used 8.8 vCPU-hours."]}}